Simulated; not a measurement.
{"formula": "Ti2AlN", "space_group": "P6_3/mmc", "property": "sound speeds, the Debye temperature, and rough estimates of the thermal conductivity", "method": {"name": "Christoffel's equation for sound, starting from the crystal as relaxed in revPBE", "program": "dft", "run_in": "revPBE", "by_quantity": ["Debye temperature, longitudinal speed of sound, transverse speed of sound: revPBE, from the elastic constants"], "in_general": "The elastic constants, from strained cells in the ground state's own method, give the speeds and the Debye temperature. Cahill's model gives the conductivity of a glass, and Slack's formula a rough one for the crystal, with no scattering calculated and the anharmonicity guessed from Poisson's ratio. In our test on 51 measured crystals, with r²SCAN's elastic constants, Slack's was typically off by a factor of 2.6, either way. The ground state's own program gives the stresses. Our own scripts fit the elastic constants to them, and apply the published formulas."}, "structure": {"cell": {"a": 3.007, "c": 13.712}, "sites": [["Ti", "4f", "1/3", "2/3", 0.5853], ["Al", "2c", "1/3", "2/3", 0.25], ["N", "2a", 0, 0, 0]], "relaxed_in": "revPBE", "starting_structure": "a calculated one from the Materials Project"}, "values": {"longitudinal_sound_speed_of_a_polycrystal_in_km/s": 8.48, "shear_sound_speed_of_a_polycrystal_in_km/s": 5.22, "Debye_mean_of_the_sound_speeds_in_km/s": 5.76, "highest_sound_speed_in_any_direction_in_km/s": 8.59, "lowest_sound_speed_in_any_direction_in_km/s": 4.92, "acoustic_impedance_of_a_polycrystal_in_MRayl": 35.8, "Debye_temperature_from_the_elastic_constants_in_K": 721, "least_lattice_thermal_conductivity_at_300_K_by_Cahill's_model_in_W/(m_K)": 1.38, "lattice_thermal_conductivity_at_300_K_by_Slack's_formula_in_W/(m_K)": null}, "notes_on_the_results": {"notes": ["Sound, from the elastic constants by the DFT code's revPBE: in a polycrystal 8.48 km/s lengthwise and 5.22 in shear, from a bulk modulus of 150 GPa, a shear modulus of 115 GPa and a density of 4.23 g/cm³. Its acoustic impedance is 35.8 MRayl.", "The three waves' speeds in km/s are 8.44, 5.38 and 5.29 along a; 8.13, 5.38 and 5.38 along c. Over all directions they range from 4.92 to 8.59.", "Debye temperature: 721 K, from a mean speed of 5.76 km/s, which is over the single crystal's directions and weights the slowest waves most.", "Cahill's model gives 1.38 W/(m K) at 300 K for the conductivity that its lattice would have as a glass, which is roughly the least that it could have.", "In revPBE it is a metal, whose electrons carry and scatter heat, so Slack's estimate is left out."]}, "run_times": {"this_calculation": ["revPBE relaxation in a fixed cell for the elastic constants, 4 runs (8 atoms, 2,420 k-points): from 9 s (3 steps) to 44 s (4 steps) on 16 vCPUs, summing to 85 s."]}}